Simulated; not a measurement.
{"formula": "Ca3Ir2Zn", "space_group": "R-3c", "property": "orbital make-up of the electronic states", "method": {"name": "r²SCAN, with Löwdin's projections of the states", "program": "our DFT code", "known_error": "In our tests on 61 crystals, our DFT code and VASP agreed within 0.05 eV on a centre and 1 point on a share nine times in ten, but another choice of orbitals often changes a share by 10 to 60% of itself, and typically moves a centre by 0.1 eV, or by 0.3 for an early metal's d and 0.7 for a metal's p."}, "notes": ["Our DFT code projects the states on free atoms' orbitals, made orthogonal by Löwdin's method, and our own script averages over energy, so counts and shares are approximate.", "A shell's centre is the mean energy of the middle 80% of its filled states, over all its element's atoms, and its marks are the means around their 10% and 90% points. Its count includes its share of the bonds, so a formally empty shell has one too.", "In our tests against measurement (in arXiv:1505.05245 and arXiv:2007.11150), r²SCAN put the d states of Zn and Cd 1.6 to 3.2 eV too high.", "Energies are from the Fermi level, and states are counted down to −12 eV, or −17 for Zn 3d. A shell may have gaps between its marks, so its centre is a mean and needn't be a level. Weight in a distant band can pull a mark far out, and the centre too.", "Densities of states are of both spins, and are converged to about 5%, except beside narrow peaks and in dips. Those at the Fermi level are averaged over about 0.1 eV, so beside a steep edge they take in its tail.", "The rest of the states lies in shells that aren't named, such as most elements' outer s, or in no orbital, as between the atoms. Most metals' empty p shells aren't projected on, so their neighbours' counts and shares take in part of that weight.", "The empty d shell of Ca is projected on for the shares, and not for the counts.", "The d shell of Ca is wide enough to take in part of the neighbours' states, so its weight at the Fermi level can be too high.", "These states are calculated without spin–orbit coupling, which would split Ir 5d."], "values": {"filled_shells": {"Ir 5d": {"electrons_per_atom": 8.7, "centre_eV": -2.01, "lower_mark_eV": -3.2, "upper_mark_eV": -0.9}, "Zn 3d": {"electrons_per_atom": 10.0, "centre_eV": -7.25, "lower_mark_eV": -7.5, "upper_mark_eV": -7.1}}, "states_at_the_fermi_level_per_eV_per_atom": 0.36, "mean_states_per_eV_per_atom_in_ranges_from_the_fermi_level": {"−1.5 to 0 eV": 0.89, "−0.3 to 0 eV": 0.38, "0 to 0.3 eV": 0.43, "0 to 1.5 eV": 0.48}, "shares_at_the_fermi_level_percent": {"Ir 5d": 32, "Ca 3d": 30, "Zn 3d": 1, "the rest": 37}, "states_at_the_fermi_level_per_eV_per_atom_of_its_element": {"Ca 3d": 0.22, "Ir 5d": 0.35, "Zn 3d": 0.014}}, "structure": {"cell": {"a": 8.249, "c": 14.753}, "sites": [["Ca", "18e", 0.3223, 0, 0.25], ["Ir", "12c", 0, 0, 0.1644], ["Zn", "6b", 0, 0, 0]], "relaxed_in": "r²SCAN", "starting_structure": "a calculated one from the Alexandria database"}, "ground_state": {"method": "r²SCAN", "program": "our DFT code", "energy_above_hull_meV_per_atom": 91, "magnetic_order": "none"}, "notes_on_the_results": {"notes": ["Within 1.5 eV of the Fermi level the density of states, per eV and atom and averaged over about 0.1 eV, is highest (2.58) at −1.40 eV. It stays above half of that from −1.63 to −1.23 eV, which reaches beyond those 1.5 eV. Within 1.5 eV of the Fermi level it is lowest (0.31) at −0.05 eV."]}, "run_times": {"this_property": ["Our DFT code, r²SCAN single point with density of states, 2 runs (12 atoms, 6×6×6 k-mesh, 10×10×10 k-mesh for the density of states): 15 to 30 s each on 16 vCPUs.", "Of these, the runs added for the analysis of the shells (methods run: r²SCAN) used 4.0 vCPU-minutes.", "Of these, the runs added for the analysis of the Fermi level (methods run: r²SCAN) used 8.0 vCPU-minutes.", "A calculation may also rest on runs that weren't added for it."]}}